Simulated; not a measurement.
{"what": "Modifying a surface, as before an etch: OH replaced by Cl, on hydroxylated monoclinic HfO₂(001), with 7.6 bridging OH per nm²", "coverage": "4 exchanges in the cell, which is 3.8 per nm², or 1 for each (1×1) cell of the unreconstructed face", "series": "The coverage changes, through 1, 2, 4, 6 and 8 in the cell.", "method": "Plane-wave PAW DFT in our DFT code, with a smooth cutoff centred on 570 eV, a Γ-centred 2×2 mesh, a dipole correction, and Gaussian smearing of 0.02 eV, extrapolated to zero. Slabs and gases were relaxed in r²SCAN+rVV10. RPBE, rev-vdW-DF2 and HSE06 are single points on the r²SCAN+rVV10 structures and lattice, and of those only rev-vdW-DF2 has dispersion. The cell keeps the untreated lattice, so a modified layer can be strained. Energies have no zero-point, thermal or spin–orbit terms, and none is a barrier. Each slab's energy had a search for lower electronic states, spin-polarised ones included (a lighter one in HSE06). Each gas is the lowest of a few shapes, in each functional's own lowest spin, which needn't be the measured ground state.", "starting_surface": "Hf₃₂H₁₆O₇₂, over 105.5 Å². The slab was cut from the bulk crystal, with 4 trilayers, of which the lowest is held. Water was split on it, at places that were sought with the learned potential PET-MAD and ranked in r²SCAN+rVV10. Its back has the same ending, which is held too.", "search": "Basin hopping with short anneals, on the learned potentials PET-MAD-XS and PET-MAD-S (1.6), which have no spin, tried 8,031 structures, with the added atoms on the surface, in its bonds and beneath it. The lowest structures on like materials, from other starting surfaces and with other added elements were also tried here, first on a learned potential. The surface's own atoms could move, but none was added or lost beyond the exchange, which fixes only the net composition. A structure didn't count if a molecule had come off (but for a hydride that hydrogen bonds hold), if two like added atoms had bonded, if one lay among the held atoms, or if it stood over 6 Å above the starting top. DFT calculated 16 of them and relaxed 16, with PET-MAD-S choosing the optimiser's steps. The lowest in this cell needn't be the real surface's form, nor one that it can reach.", "known_errors": "This surface's values haven't been checked against measurements. On elemental metals, r²SCAN+rVV10 overbound 14 measured adatoms by a mean 12% of their bonds (0.41 eV), and RPBE erred by 5%. Against nine measured enthalpies of reactions among main-group gases, the bare electronic energies were off by a mean 2% (0.16 eV) in r²SCAN+rVV10, 8% in RPBE, 5% in rev-vdW-DF2 and 2% in HSE06. Against four of tungsten's fluorides, which also lack spin–orbit coupling, r²SCAN+rVV10 overbound by a mean 7% (0.9 eV). Removal energies haven't been checked against measurements, and aren't etch rates. They can jump by several eV between coverages, with how well the hole heals. Of about 1,600 whose remaining atoms another calculation also reached, a fifth were over 10% lower with the rest in its lowest known form. RPBE's removal energies can be far below the others'. In one test each on Si, TiN and HfO₂, relaxing the slabs in RPBE at its own volume raised them by 1, 5 and 19% (up to 0.65 eV), which closed under a fifth of that difference. A second search, twice as hard and from another seed, ended over 0.05 eV a cell above or below the first in 3 of 78 plain overlayers, and in 33 of 76 rebuilt layers. Those 33 differed by a median 3% of the mean reaction energy (0.04 eV), and four by over 10%. On the same structures and one k-point, VASP differed from our DFT code by a mean 0.7% in both 173 reaction energies (0.01 eV) and 100 removal energies (0.03 eV).", "lowest_structure_in_r²SCAN+rVV10": "The added atoms lie on the surface, and break none of its back bonds.", "reaction_energies_eV (negative is downhill)": [{"reaction": "OH(surface) + HCl(g) → Cl(surface) + H₂O(g)", "mean_from_the_starting_surface": {"r²SCAN+rVV10": 0.02, "RPBE": -0.06, "rev-vdW-DF2": 0.01, "HSE06": -0.02}, "methods_on_its_sign": "too near zero to tell", "mean_from_2_to_4_in_the_cell": {"r²SCAN+rVV10": 0.03, "RPBE": 0.06, "rev-vdW-DF2": 0.04, "HSE06": 0.05}}, {"reaction": "OH(surface) + 1/2 Cl₂(g) → Cl(surface) + 1/2 O₂(g) + 1/2 H₂(g)", "mean_from_the_starting_surface": {"r²SCAN+rVV10": 1.54, "RPBE": 1.4, "rev-vdW-DF2": 1.57, "HSE06": 1.62}, "methods_on_its_sign": "they agree"}], "the_modified_layer": {"about": "All in r²SCAN+rVV10, as means over each group. For the surface's own atoms, two numbers are the values before and after the modification. Bonds are judged by distance. A back bond joins two of the starting surface's atoms, other than H and terminal groups, and counts as broken once it's 25% longer or another atom has gone into it. ICOHP (more negative for a stronger covalent bond, and not a bond energy) and the bond order ICOBI come from our DFT code's own, still provisional projection, and compare only between bonds of the same elements. Bader's charges are left out where their basins are in doubt. Löwdin's depend on the projection, and show only trends.", "added_atoms": [{"atoms": "4 Cl, bonded to 1 Hf", "height_over_those_Å": 2.08, "Bader_charge_e": -0.7, "Löwdin_charge_e": -0.37, "Cl–Hf": {"length_Å": 2.463, "ICOHP_eV": -4.52, "ICOBI": 0.71}}], "lowest_and_highest_added_atom_over_the_starting_top_Å": [0.27, 0.57], "mean_distance_to_the_nearest_like_added_atom_Å": {"Cl": 5.0}, "the_surface's_atoms": [{"atoms": "4 Hf, bonded to 1 Cl of the added atoms", "rise_Å": 0.02, "Bader_charge_e": [2.69, 2.67], "change_of_Löwdin_charge_e": -0.05, "back_bonds_an_atom": {"before": 6.0, "kept": 5.0, "lost_in_the_exchange": 1.0}, "kept_back_bonds": {"to": "O", "length_Å": [2.086, 2.099], "ICOHP_eV": [-5.16, -4.98], "ICOBI": [0.639, 0.614]}}], "broken_back_bonds_in_the_cell": 0}, "levels_eV": {"about": "The edges are the highest filled and lowest empty levels on the mesh, from the vacuum over the top face. The whole slab's are often states of its untreated back. They are a thin slab's, which may be surface states, and aren't the bulk's ionisation energy or electron affinity.", "edges": {"r²SCAN+rVV10": {"before": {"whole_slab": [-7.09, -2.26]}, "after": {"whole_slab": [-7.54, -3.12]}}, "HSE06": {"before": {"whole_slab": [-7.82, -1.85]}, "after": {"whole_slab": [-8.2, -2.72]}}}, "rise_of_the_vacuum_level_over_the_held_atoms'_potential": {"r²SCAN+rVV10": 0.85, "RPBE": 0.88, "rev-vdW-DF2": 0.8, "HSE06": 0.85}}, "other_structures": {"others_that_r²SCAN+rVV10_relaxed_to_within_0.01_to_0.2_eV_a_cell": 6, "some_with_other_sites_or_bonds (which needn't be the next lowest)": [{"r²SCAN+rVV10_energy_above_this_one_eV_a_cell": 0.09, "added_atoms": "3 Cl bonded to 2 Hf; 1 Cl bonded to 1 Hf. Broken bonds of the surface's own: 0."}, {"r²SCAN+rVV10_energy_above_this_one_eV_a_cell": 0.29, "added_atoms": "4 Cl bonded to 2 Hf. Broken bonds of the surface's own: 1."}]}, "structure": {"about": "Relaxed in r²SCAN+rVV10, in Cartesian Å, and without its 78 deepest atoms.", "cell": [[10.179, 0.0, 0.0], [0.0, 10.368, 0.0], [0.0, 0.0, 31.0]], "added": ["Cl 3.59 9.55 14.05", "Cl 8.61 9.53 14.04", "Cl 3.09 4.14 13.75", "Cl 8.17 4.13 13.74"], "others": ["H 2.51 1.48 13.67", "H 7.54 1.45 13.66", "H 7.97 7.27 13.61", "H 2.91 7.29 13.61", "O 2.71 6.93 12.73", "O 7.80 6.92 12.73", "O 2.53 1.48 12.71", "O 7.60 1.47 12.70", "O 0.56 4.44 12.03", "O 5.65 4.45 12.02", "O 0.65 9.60 12.00", "O 5.75 9.60 11.97", "Hf 9.06 0.16 11.82", "Hf 3.98 0.17 11.82", "Hf 3.92 5.38 11.80", "Hf 9.01 5.37 11.80", "Hf 1.59 2.89 11.47", "Hf 6.68 2.89 11.46", "Hf 1.58 8.03 11.36", "Hf 6.67 8.03 11.36", "O 10.13 1.76 11.21", "O 5.04 1.76 11.20", "O 10.14 6.92 11.13", "O 5.04 6.92 11.13", "O 3.22 3.91 10.53", "O 3.25 9.09 10.53", "O 8.31 3.91 10.53", "O 8.34 9.09 10.52", "O 2.76 1.23 10.20", "O 7.85 1.23 10.20", "O 2.74 6.40 10.19", "O 7.83 6.40 10.19", "O 0.94 3.40 9.50", "O 6.04 3.40 9.49"]}, "run_times": ["r²SCAN+rVV10 relaxation of the starting surface in our DFT code, with other functionals' single points (120 atoms): 681 s on 16 vCPUs (AMD EPYC).", "r²SCAN+rVV10 relaxations of a gas in our DFT code, with other functionals' single points, 5 runs (2 to 3 atoms): 29 to 800 s each on 8 vCPUs (AMD EPYC).", "relaxations with the treatment undone, on the learned potential PET-MAD-S (1.6): 225 s on 16 vCPUs (AMD EPYC).", "HSE06 single points in our DFT code, from r²SCAN+rVV10's states, 2 runs (116 to 120 atoms): 51 to 62 s each on one H200.", "basin hopping on the learned potentials PET-MAD-XS and PET-MAD-S (1.6), 2 runs (116 atoms): 1,578 to 1,832 s each on 16 vCPUs (AMD EPYC, Intel Xeon).", "r²SCAN+rVV10 relaxations of a coverage's candidates in our DFT code, with other functionals' single points (116 atoms): 6,042 s on 16 vCPUs (Intel Xeon).", "relaxations with a learned potential, and not DFT, 2 runs (116 atoms): 2 s each on one shared H100.", "a look for atoms to remove, on the learned potential PET-MAD-S (1.6): 1 s on 16 vCPUs (AMD EPYC)."]}